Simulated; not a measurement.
{"formula": "ZnBr2", "space_group": "I4_1/acd", "property": "self-trapping of a carrier as a small polaron", "of": {"carrier": "electron"}, "method": {"name": "r²SCAN+rVV10 supercell at one k-point, searched from several distortions in PBEsol, with the carrier's self-interaction avoided by taking its energy from an orbital of the distorted, neutral cell and its forces from a run with a twentieth of it, and corrected for the cell's size", "program": "VASP 6.6.1, with our DFT code for the permittivities, and pydefect 0.10.1 for the correction", "known_error": "In 34 cases in oxides and halides, of which only three were free holes, it agreed with measurement on whether a carrier traps itself."}, "notes": ["A starting distortion around a single atom was calculated for Zn, and for no other element.", "The remaining notes are on the crystal's structure and ground state.", "The gap of a halide in r²SCAN+rVV10 is typically 25 to 35% too narrow, by our tests."], "caution": "Some of these results are doubtful; see the notes after them.", "structure": {"origin_choice": 2, "cell": {"a": 11.204, "c": 21.837}, "sites": [["Zn", "32g", 0.1159, 0.1244, 0.3128], ["Br", "16d", 0, 0.25, 0.0042], ["Br", "16e", 0.2429, 0, 0.25], ["Br", "32g", 0.0082, -0.0015, 0.8755]], "relaxed_in": "r²SCAN+rVV10", "starting_structure": "a measured one from the Crystallography Open Database"}, "values": {"trapping_energy_eV": 0.0}, "ground_state": {"method": "r²SCAN+rVV10", "program": "our DFT code", "energy_above_hull_meV_per_atom": 0, "magnetic_order": "none"}, "notes_on_the_results": {"notes": ["The supercell has 48 atoms, and its images lie 11.2 Å apart. In that cell, at one mean-value k-point, away from Γ, VASP relaxed two starting distortions with PBEsol, and then with r²SCAN+rVV10 the lowest that stayed localised and the likeliest that didn't. In r²SCAN+rVV10, at that k-point, the undistorted cell's lowest empty orbital is 55% on Br and 45% on Zn, counting only what lies within spheres about the atoms, which would miss much of it if it is s-like. The electron's level is the energy of the lowest empty orbital of the distorted, neutral cell.", "A localised electron is only metastable, and costs 0.04 eV more than a free one at the conduction-band bottom. So the trapping energy is given as 0, though that cost is within this method's error. Its level lies 1.78 eV below that edge, and the distortion costs 1.82 eV.", "22% of its orbital is on one Br, with 42% in all on two Zn and 32% in all on four more Br, up to 4.5 Å away. The first Br's 2 bonds to Zn, of 2.42 Å, lengthen by 0.10 Å. The angle between those two bonds closes from 105° to 63°. Of the atoms that hold it, two Zn close from 3.84 to 2.63 Å.", "These energies already include pydefect's correction for the cell's small size, mostly for the ions' polarisation beyond it. It lowers the electron's energy by 0.18 eV and deepens its level by 0.34 eV, but those parts depend on the supercell, and only the totals belong to the crystal. The correction uses a high-frequency permittivity of 3.4 to 3.5 by axis, and a static permittivity of 4.9 to 5.4 by axis.", "Another form of this crystal is 1 meV per atom lower, so this one may be unstable to a distortion that this supercell can't hold."]}, "run_times": {"this_property": ["Our DFT code, r²SCAN single point (48 atoms, 2×2×2 k-mesh): 24 s on 4 vCPUs (AMD EPYC).", "Our DFT code, r²SCAN single point (48 atoms, 32 k-points): 14 s on 16 vCPUs (AMD EPYC).", "Our DFT code, r²SCAN single point with band energies, 2 runs (48 atoms, 2×2×2 k-mesh): 7 s (bands at 3 k-points) and 24 s (bands at 20 k-points) on 16 vCPUs (AMD EPYC).", "Our DFT code, r²SCAN DFPT Γ-point phonons, permittivity and Born charges with their ground state (48 atoms, 2×2×2 k-mesh, further k-points of its own for the field's response): 82 s on 16 vCPUs (AMD EPYC).", "pydefect, finite-size charge corrections, 3 runs: 2 to 4 s each on 4 vCPUs, summing to 9 s."]}}